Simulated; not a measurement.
{"formula": "Rb2Hg2SnTe4", "space_group": "C2/m", "property": "point defect", "of": {"defect": "F on Te's site", "site": ["Te", "4i", 0.4922, 0, 0.2533]}, "method": {"name": "r²SCAN+rVV10 supercell at one k-point, searched from several starting structures in PBEsol, corrected for its size, and set against HSE06's band edges", "program": "VASP 6.6.1, with our DFT code for the band edges and the permittivity, and pydefect 0.10.1 for the correction"}, "notes": ["Charges from +1 to −1 were calculated, in a supercell of 54 atoms whose images lie 12.1 Å apart. There, at one mean-value k-point, away from Γ, VASP relaxed twelve defect structures with PBEsol, and then, with r²SCAN+rVV10, the best at each charge that the defect held. A relaxation stops, often at its first step in the second functional, once it is predicted to gain under 4 meV more in the first or 8 meV in the second, and that gain is counted. One that runs out of steps may have up to 50 meV left. The size correction (after Kumagai and Oba) uses a static permittivity of 11 to 76 by axis. Of two sites it is on the one that is lowest at a charge of +1, by 0.62 eV in PBEsol. Its other charges were started only there, and on another site its levels may differ.", "F₂ is taken as no richer than at 1000 K and 1 bar, and all else is at 0 K.", "Only the nearest neighbours are listed, so longer bonds may be left out."], "caution": "The crystal's structure or ground state is in some doubt; see the notes after the results.", "structure": {"cell": {"a": 17.044, "b": 4.646, "c": 8.559, "beta": 109.46}, "sites": [["Rb", "4i", 0.1297, 0, 0.5712], ["Hg", "4i", 0.334, 0, 0.0225], ["Sn", "2a", 0, 0, 0], ["Te", "4i", 0.2006, 0, 0.1894], ["Te", "4i", 0.4922, 0, 0.2533]], "relaxed_in": "r²SCAN+rVV10", "starting_structure": "a calculated one from the Alexandria database"}, "values": {"host_band_gap_eV": 0.75, "stable_charges": [1, -1], "transition_levels": [{"charges": "+1/-1", "above_valence_band_eV": 0.13, "below_conduction_band_eV": 0.61}], "formation_energy_with_fermi_level_at_valence_band_top_eV": {"+1": 0.89, "-1": 1.15}, "formation_energy_with_fermi_level_in_mid_gap_eV": 0.78, "growth_for_these_energies": {"favours_the_defect": "most", "chemical_potentials_from_elements_at_0_K_eV": {"F": -3.91, "Te": -0.41}, "in_equilibrium_with": ["the phases into which the crystal would decompose, in its place", "elemental Hg", "solid Rb₂HgSnTe₄ from the Materials Project", "solid RbF from the Materials Project", "solid SnTe from the Materials Project", "solid Rb₂SnF₆ from the Materials Project"]}}, "ground_state": {"method": "r²SCAN+rVV10", "program": "our DFT code", "energy_above_hull_meV_per_atom": 28, "magnetic_order": "none"}, "notes_on_the_results": {"notes": ["Aligned by the mean electrostatic potential, HSE06's valence-band top lies 0.16 eV below r²SCAN+rVV10's, and its conduction-band bottom 0.25 eV above r²SCAN+rVV10's, whose gap is 0.34 eV with the supercell's settings. These values leave out spin–orbit coupling, which hardly changes the ground state's gap. Unless it is said below, a deep level stays put while those edges move, so its depth changes by that edge's shift.", "The level (+1/−1) takes more than one electron at once (negative U), and there the charge 0 lies 0.13 eV higher by a hydrogen-like estimate.", "At a charge of +1, it has 1 Hg at 2.32 Å and 2 Rb at 2.72 Å, where Te had 1 Hg at 2.76 Å, 2 Sn at 3.21 Å and 4 Rb at 3.75 Å (of which 2 Rb are now 4.42 to 4.45 Å away and 2 Sn are now 3.90 to 3.93 Å away), and lies 1.4 Å off the site. At a charge of −1, it has 4 Rb at 2.78 to 2.88 Å, 1 Hg at 2.91 Å and 1 Te at 3.21 Å, where Te had 1 Hg at 2.76 Å, 2 Sn at 3.21 Å and 4 Rb at 3.75 Å (of which 2 Sn are now 4.28 Å away), and lies 1.2 Å off the site, and one Hg atom has moved 0.7 Å towards the defect's site.", "These energies put the crystal 28 meV per atom above its competing phases of other formulas, which is within the functional's error, so it is taken as level with them, which narrows the chemical potentials' range or fixes them.", "The remaining notes are on the crystal's structure and ground state.", "In r²SCAN+rVV10, a gap as narrow as this crystal's is often half the real one, or less."], "on_the_method": {"known_error": "Twenty donors' levels were 0.15 eV from measured ones on average, but the seven deeper than 0.1 eV were 0.4 off and the worst 1.4; formation energies were 0.5 eV off for Schottky and Frenkel pairs, nearly all in halides, and a like calculation of neutral oxygen vacancies was 0.8 eV off."}}, "run_times": {"this_property": ["Our DFT code, r²SCAN single point, 2 runs (9 atoms): 14 s (36 k-points) and 34 s (135 k-points) on 4 vCPUs (Intel Xeon).", "Our DFT code, r²SCAN single point with band energies, 2 runs (9 atoms, 80 k-points): 13 s (bands at 63 k-points) and 17 s (bands at 142 k-points) on 16 vCPUs (Intel Xeon).", "Our DFT code, r²SCAN single point with band energies, 2 runs (9 atoms, 80 k-points): 36 s (bands at 4 k-points) and 46 s (bands at 30 k-points) on 4 vCPUs (Intel Xeon).", "Our DFT code, HSE06 single point with band energies (9 atoms, 72 k-points, bands at 7 k-points): 3.4 min on 32 vCPUs (Intel Xeon).", "Our DFT code, r²SCAN DFPT Γ-point phonons, permittivity and Born charges with their ground state (9 atoms, 80 k-points, 640-point k-mesh for the density and further k-points of its own for the field's response): 5.3 min on 16 vCPUs (Intel Xeon).", "Our DFT code, r²SCAN DFPT Γ-point phonons with their ground state (9 atoms, 288 k-points): 3.2 min on 16 vCPUs (Intel Xeon).", "pydefect, finite-size charge corrections, 11 runs: 2 to 4 s each on 4 vCPUs (AMD EPYC), summing to 31 s.", "Its runs, timed or not, include those on the perfect crystal, and any on an element, but not those behind its hull of competing phases."]}}